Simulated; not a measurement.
{"title": "Co-reactant's ligand exchange, on β-Si₃N₄(0001) with 6.0 NH₂ and 6.0 NH per nm²: first SiHCl₃ binds at N–H and loses Cl as HCl; and in this step N₂H₄ replaces the grafted group's Cl with NHNH₂, releasing HCl", "sort": "co-reactant's ligand exchange", "process": "Steps of this sort occur in a co-reactant's half-cycle of atomic layer deposition. These molecules and this surface are one of many combinations that were calculated for comparison, and need not be a working process.", "equation": "N–SiHCl₂* + N₂H₄ → N–SiHCl(NHNH₂)* + HCl", "notation": "A star marks what is bound to the surface. The atoms before a grafted atom count the surface's hydrogens that its ligands have taken, and it may be bonded to more.", "surface": "β-Si₃N₄(0001) with 6.0 NH₂ and 6.0 NH per nm², carrying the product of N–H* + SiHCl₃ → N–SiHCl₂* + HCl. Its Si atom is bonded to one NH of the face's own", "molecules": ["SiHCl₃, trichlorosilane (TCS)", "N₂H₄, hydrazine", "HCl, hydrogen chloride"], "series": [{"series": "on several surfaces: first SiHCl₃ binds at X–H and loses Cl as HCl; and in this step N₂H₄ replaces the grafted group's Cl with NHNH₂, releasing HCl", "what_changes": "the surface", "here": "β-Si₃N₄(0001) with 6.0 NH₂ and 6.0 NH per nm²"}, {"series": "on β-Si₃N₄(0001) with 6.0 NH₂ and 6.0 NH per nm²: first SiHL₃ binds at N–H and loses L as HL; and in this step N₂H₄ replaces the grafted group's L with NHNH₂, releasing HL", "what_changes": "the ligand L", "here": "Cl"}, {"series": "on β-Si₃N₄(0001) with 6.0 NH₂ and 6.0 NH per nm²: first a precursor of Si binds at N–H and loses Cl as HCl; and in this step N₂H₄ replaces the grafted group's Cl with NHNH₂, releasing HCl", "what_changes": "the rest of the precursor", "here": "SiHCl₃"}, {"series": "on β-Si₃N₄(0001) with 6.0 NH₂ and 6.0 NH per nm²: first SiHCl₃ binds at N–H and loses Cl as HCl; and in this step HY replaces the grafted group's Cl with Y, releasing HCl", "what_changes": "the molecule HY", "here": "N₂H₄"}], "method": {"slab": "The slab was cut from the bulk crystal, with five atomic planes. Its lowest layers are held at the bulk's places, and their cut bonds are capped with H. Its top was annealed with the learned potential PET-MAD-S 1.6, and r²SCAN+rVV10 then chose among several forms. The cell has r²SCAN+rVV10's own lattice constants. The crystal's own narrow channels run straight through the slab, to its held back. For this record DFT relaxed all but the 60 held atoms of the slab's 162 (Si₄₆N₆₉H₄₅Cl₂), in a periodic cell of 13.16 by 13.16 Å at 120° (1.50 nm²) that is 25 Å high. Any DFT that went into making the slab beforehand, as for its lattice constants, was done in our DFT code, another plane-wave PAW code.", "dft": "Plane-wave PAW DFT in VASP 6.6.1, with a cutoff of 500 eV, the Γ point alone, Gaussian smearing of 0.01 eV and a dipole correction. Each gas is one molecule in a box, at the same cutoff. The PAW datasets are VASP's Cl_h, H_GW, N_GW_new and Si, whose projectors are applied in real space on slabs. Structures were converged on r²SCAN+rVV10's own forces, to 0.03 eV/Å unless a doubt says otherwise, by our optimiser, in which a learned potential only chooses the next point, or for some of this step's minima by a preconditioned L-BFGS on DFT's forces alone. Each energy is then a single point from a fresh start, with its total moment held at a whole number. Where a closed shell on a slab had orbitals that polarise easily, or a narrow gap, a start with opposed moments was tried too, and a triplet if that won, if the gap was narrow or, in r²SCAN+rVV10, if one atom had filled and empty levels close together. A molecule with a small gap was tried at other total moments. Other methods began from r²SCAN+rVV10's moments, and on a slab kept an open shell's total. The lowest state is given, and that search can miss a lower one. The values in HSE06-D3(BJ), rev-vdW-DF2 and RPBE are such single points on r²SCAN+rVV10's structures, and not those methods' own minima or saddles. RPBE has no dispersion term, so can put a state that dispersion binds, as it does a large adsorbed molecule, far too high. Short launches in RPBE start each run, seed its spins, and print the charges of r²SCAN+rVV10's orbitals, which they then hold still. Their energies and forces, of which VASP can warn, aren't used.", "search": "Paths were searched with the potential PET-MAD (PET-MAD-S 1.6, learned from r²SCAN without spin), with D3(BJ) added. From 8 choices of reacting atoms it relaxed 288 poses with the bonds half made, tried to climb from 37 of them to saddles, and drove the bonds from 20 other starts, and found 24 paths, repeats included. The choices were of these sorts: at the grafted Si, with the molecule's hydrogen going straight to the Cl; at the grafted Si, with the proton brought to an NH bonded to two Si; at the grafted Si, with the proton brought to an NH₂ bonded to one Si. A second learned potential made 184 further searches for saddles and relaxed 200 poses of the adsorbed gas. The path that is given began as the second potential's proposal. 10 of the lowest paths were then tried in DFT. Each saddle has a negative curvature in DFT, and was followed down on both sides. A lower path, or another reaction altogether, may exist. Any barrier between the gas and the path's start wasn't searched for in DFT.", "zero_point_terms": "They are harmonic, from the vibrations of 16 atoms at and around the reacting bonds, with all the others held. Each is for r²SCAN+rVV10's own states, and needn't suit a method whose value is between others. DFT's are from central differences of 0.03 Å, which soften the turning of an X–H, so that a free H₂'s or HF's reads up to about 200i cm⁻¹. "}, "known_errors": ["This sort of step missed our check against measurements. Against 4 measured apparent activation energies, of silanes with silica's OH and of water with Al–CH₃, with zero-point terms added, r²SCAN+rVV10 was off by 0.27 eV on average (31% of their mean size), and too low in 2. On the same structures the error was 0.26 eV (30%) in HSE06-D3(BJ), 0.28 eV (33%) in rev-vdW-DF2, 0.48 eV (56%) in RPBE. Of 5 differences over 0.3 eV between those cases, r²SCAN+rVV10 had the right sign in 3, and was off by 0.45 eV (55%) on average. One reference was measured in supercritical CO₂, and one is our slope through two measured rates. No barrier of a metal precursor, or on a nitride, was checked. As a rough test of energies, one molecule's ligand exchanges in r²SCAN+rVV10 released this share of a whole cycle's measured heat, which includes the film's condensation: 72% for Al₂O₃. These checks, and any counts of repeated searches, are from calculations in our DFT code, another code. On our DFT code's structures for 81 cases, VASP's barriers and energies differed from that code's by a mean 0.016 eV in r²SCAN+rVV10 (1.4% of their mean size), by 0.009 eV or less in HSE06-D3(BJ) and RPBE (under 1%), and by 0.031 eV in rev-vdW-DF2 (3%). In the 38 quickest of 64 cases that were repeated whole, r²SCAN+rVV10's values differed by a median 0.013 eV (1%). But three of those searches ended with another path or site, and had values up to fourfold, or 1.5 eV, apart.", "In 97 random steps of this kind, searched with one potential, a second search with twice the tries found a path more than 0.1 eV lower, or one with no barrier, in 16, where barriers averaged 0.9 eV. Three slower ones hadn't ended, and neither search can find a mechanism that wasn't among its routes.", "In our DFT code, a finer k-mesh moved barriers and reaction energies by under 0.01 eV on average (under 1%), and by 0.17 eV at most.", "Energies are electronic ones, extrapolated to no smearing, with no zero-point, thermal or entropy terms and no spin–orbit coupling. They hold for this slab and coverage, and the slab's size wasn't varied for this case."], "reacting_bonds": {"site_and_mechanism": "at the grafted Si, with the proton brought to an NH₂ bonded to one Si (as the search began, since a pair that it drew together doesn't meet on the path)", "bonds_to_form": ["Si159–N163"], "bonds_to_break": ["N163–H165", "Si159–Cl162"], "pairs_that_the_search_drew_together": ["H165–Cl162", "H165–N142"]}, "outcome": "Two saddles were found on the path. The path's largest rise is from the adsorbed complex to the products apart.", "values": [{"quantity": "barrier", "definition": "The energy of saddle 1 less that of the adsorbed complex. It's the path's largest rise from a minimum to a later saddle. The path itself starts 0.28 eV above the latter, and no barrier between those two was calculated.", "eV": {"r²SCAN+rVV10": 0.57, "HSE06-D3(BJ)": 0.59, "rev-vdW-DF2": 0.58, "RPBE": 0.62}, "agreement": "The slab's 3 methods with dispersion span 0.02 eV, or 4% of r²SCAN+rVV10's value.", "zero_point_term_to_add_eV": {"r²SCAN+rVV10": -0.04}}, {"quantity": "saddle's energy from the gas", "definition": "The energy of saddle 1 less that of the reactants apart. It's negative where the saddle lies below the gas's level.", "eV": {"r²SCAN+rVV10": -0.1, "HSE06-D3(BJ)": -0.01, "rev-vdW-DF2": -0.03, "RPBE": 0.67}, "agreement": "The slab's 3 methods with dispersion agree on the sign, and span 0.09 eV. RPBE, without dispersion, has the opposite sign to r²SCAN+rVV10.", "zero_point_term_to_add_eV": {"r²SCAN+rVV10": 0.11}}, {"quantity": "reverse barrier", "definition": "The energy of saddle 1 less that of the path's end. It's the largest such rise on the way back from the path's end.", "eV": {"r²SCAN+rVV10": 0.32, "HSE06-D3(BJ)": 0.34, "rev-vdW-DF2": 0.3, "RPBE": 0.21}, "agreement": "The slab's 3 methods with dispersion span 0.04 eV, or 13% of r²SCAN+rVV10's value.", "zero_point_term_to_add_eV": {"r²SCAN+rVV10": 0.02}}, {"quantity": "largest rise", "definition": "Each method's own largest rise from one state to a later one, between the reactants and the products, among the states that it calculated. In r²SCAN+rVV10 it's from the adsorbed complex to the products apart.", "eV": {"r²SCAN+rVV10": 1.04, "HSE06-D3(BJ)": 1.01, "rev-vdW-DF2": 0.97, "RPBE": 0.67}, "agreement": "The slab's 3 methods with dispersion span 0.07 eV, or 7% of r²SCAN+rVV10's value.", "zero_point_term_to_add_eV": {"r²SCAN+rVV10": -0.26}}, {"quantity": "adsorption energy", "definition": "The energy of the adsorbed complex less that of the reactants apart. It's negative where the gas binds. In that state Si159–N163 formed already, though none of the step's bonds has parted. Only places near the reacting sites were searched.", "eV": {"r²SCAN+rVV10": -0.67, "HSE06-D3(BJ)": -0.59, "rev-vdW-DF2": -0.6, "RPBE": 0.06}, "agreement": "The slab's 3 methods with dispersion agree on the sign, and span 0.08 eV, or 12% of r²SCAN+rVV10's value. RPBE, without dispersion, has the opposite sign to r²SCAN+rVV10.", "zero_point_term_to_add_eV": {"r²SCAN+rVV10": 0.14}}, {"quantity": "reaction energy", "definition": "The energy of the products apart less that of the reactants apart. It's negative where the step releases energy. The surface after was relaxed from this path's end, and may not be in its lowest form.", "eV": {"r²SCAN+rVV10": 0.37, "HSE06-D3(BJ)": 0.41, "rev-vdW-DF2": 0.37, "RPBE": 0.51}, "agreement": "The slab's 3 methods with dispersion agree on the sign, and span 0.04 eV, or 11% of r²SCAN+rVV10's value. RPBE, without dispersion, has the same sign as r²SCAN+rVV10.", "zero_point_term_to_add_eV": {"r²SCAN+rVV10": -0.11}}, {"quantity": "reaction energy to the lowest product found", "definition": "The same equation's energy, to the lowest product of a separate search over sites and conformers, which a learned potential proposed and DFT relaxed. No path to that product was calculated. This case's series take this value. Its route or site, before it relaxed: at the grafted Si, with the proton brought to an NH₂ bonded to one Si. In it N142 is bonded to H146, H148 and Si89; Si159 is bonded to H160, N134, N163 and Cl162; N163 is bonded to H166, N164 and Si159.", "eV": {"r²SCAN+rVV10": 0.27, "HSE06-D3(BJ)": 0.34, "rev-vdW-DF2": 0.29, "RPBE": 0.51}, "agreement": "The slab's 3 methods with dispersion agree on the sign, and span 0.07 eV, or 26% of r²SCAN+rVV10's value. RPBE, without dispersion, has the same sign as r²SCAN+rVV10."}, {"quantity": "reaction energy before anything leaves", "definition": "The energy of the path's end less that of the reactants apart. At the path's end the acid is a salt, with its proton on N142, 4.3 Å from the halide.", "eV": {"r²SCAN+rVV10": -0.42, "HSE06-D3(BJ)": -0.34, "rev-vdW-DF2": -0.32, "RPBE": 0.46}, "agreement": "The slab's 3 methods with dispersion agree on the sign, and span 0.10 eV, or 24% of r²SCAN+rVV10's value. RPBE, without dispersion, has the opposite sign to r²SCAN+rVV10.", "zero_point_term_to_add_eV": {"r²SCAN+rVV10": 0.09}}, {"quantity": "desorption energy of what leaves", "definition": "The energy of the products apart less that of the path's end. It includes the surface's relaxation afterwards, and no barrier to it was searched for. At the path's end the acid is a salt, with its proton on N142, 4.3 Å from the halide.", "eV": {"HSE06-D3(BJ)": 0.76, "rev-vdW-DF2": 0.69, "RPBE": 0.05}, "zero_point_term_to_add_eV": {"r²SCAN+rVV10": -0.2}}], "rate_constants": {"about": "log₁₀ of rates in s⁻¹ over one saddle at one site, by harmonic transition-state theory. Each takes its method's energies, and r²SCAN+rVV10's quantum vibrations of the atoms that the zero-point terms cover, with those under 50 cm⁻¹ raised to that. The spread is that of the methods with dispersion. It isn't the whole error, since tunnelling, other paths, anharmonic motion and the other atoms' entropy are left out. None is given where a barrier is too low for the theory, or from a molecule that the method binds by under 3kT. They haven't been checked against measurements, and aren't rates of growth or etching.", "tables": [{"of": "From the gas over saddle 1. It's for a free site and an ideal gas at 1 Torr, and holds while adsorbed molecules mostly desorb again. None is given where they would mostly fill the site. The products lie above this saddle, so the whole step can be far slower.", "rates": [{"celsius": 100, "log10_per_second": {"r²SCAN+rVV10": 0.9, "HSE06-D3(BJ)": -0.4, "rev-vdW-DF2": -0.1, "RPBE": -9.6}, "spread_in_decades": 1.3}, {"celsius": 200, "log10_per_second": {"r²SCAN+rVV10": 0.9, "HSE06-D3(BJ)": -0.1, "rev-vdW-DF2": 0.1, "RPBE": -7.4}, "spread_in_decades": 1.0}, {"celsius": 300, "log10_per_second": {"r²SCAN+rVV10": 0.9, "HSE06-D3(BJ)": 0.0, "rev-vdW-DF2": 0.2, "RPBE": -5.9}, "spread_in_decades": 0.9}, {"celsius": 400, "log10_per_second": {"r²SCAN+rVV10": 0.9, "HSE06-D3(BJ)": 0.2, "rev-vdW-DF2": 0.3, "RPBE": -4.9}, "spread_in_decades": 0.7}]}, {"of": "From the adsorbed complex over saddle 1. The molecule can desorb instead, so this doesn't rank gases by how readily they react. The products lie above this saddle, so the whole step can be far slower.", "rates": [{"celsius": 100, "log10_per_second": {"r²SCAN+rVV10": 5.7, "HSE06-D3(BJ)": 5.4, "rev-vdW-DF2": 5.5, "RPBE": null}, "spread_in_decades": 0.3}, {"celsius": 200, "log10_per_second": {"r²SCAN+rVV10": 7.2, "HSE06-D3(BJ)": 7.0, "rev-vdW-DF2": 7.1, "RPBE": null}, "spread_in_decades": 0.2}, {"celsius": 300, "log10_per_second": {"r²SCAN+rVV10": 8.2, "HSE06-D3(BJ)": 8.1, "rev-vdW-DF2": 8.2, "RPBE": null}, "spread_in_decades": 0.1}, {"celsius": 400, "log10_per_second": {"r²SCAN+rVV10": 9.0, "HSE06-D3(BJ)": 8.8, "rev-vdW-DF2": 8.9, "RPBE": null}, "spread_in_decades": 0.2}]}, {"of": "Backwards from the path's end over saddle 1. The molecule can desorb instead, so this doesn't rank gases by how readily they react.", "rates": [{"celsius": 100, "log10_per_second": {"r²SCAN+rVV10": 7.8, "HSE06-D3(BJ)": 7.6, "rev-vdW-DF2": 8.1, "RPBE": null}, "spread_in_decades": 0.5}, {"celsius": 200, "log10_per_second": {"r²SCAN+rVV10": 8.8, "HSE06-D3(BJ)": 8.6, "rev-vdW-DF2": 9.0, "RPBE": null}, "spread_in_decades": 0.4}, {"celsius": 300, "log10_per_second": {"r²SCAN+rVV10": 9.4, "HSE06-D3(BJ)": 9.3, "rev-vdW-DF2": 9.6, "RPBE": null}, "spread_in_decades": 0.3}, {"celsius": 400, "log10_per_second": {"r²SCAN+rVV10": 9.9, "HSE06-D3(BJ)": 9.7, "rev-vdW-DF2": 10.0, "RPBE": null}, "spread_in_decades": 0.3}]}]}, "notes": ["DFT's first path began with a bond already parted or formed, and the way there raised its top to -0.10 eV from the reactants apart in r²SCAN+rVV10. It then tried the proposed paths that start whole and whose saddles lay below that. That gave a path whose saddles and end reach +0.15 eV, and whose last energy, with any further reactions, is +0.34 eV. It was less sound or not clearly better, so this record gives the first. The first's last energy is +0.37 eV.", "HSE06-D3(BJ)'s exact exchange is on VASP's coarser grid (PRECFOCK = Fast). "], "states": {"about": "All of these are r²SCAN+rVV10's, unless a key names another method. An atom's number is its place in the cell, and a bonded neighbour is any atom within about 1.3 times the sum of the covalent radii, which at a saddle can be a mere contact. Energies count from the surface before the step, with any arriving gas far away. An imaginary wavenumber is from DFT's curvature along a direction that the optimiser's model gave, so its size is roughly a lower limit. Stiff vibrations are the harmonic ones above 1300 cm⁻¹, of the atoms around the reacting bonds alone. A slab's gap and edges are those of the whole thin slab at its k-points, surface states and underside included, so they aren't the material's own. Where a molecule has no bound empty level, its LUMO is a state of its box. The dipole is the whole cell's, and is positive where its positive end is on top. Bader's charges are from VASP's smooth valence density, in basins that critic2 found, and in tests lay up to 0.23 e from those of our DFT code (about 6% of Si's, and 10% of H's). ", "in_order": [{"state": "the surface before the step", "is": "a minimum", "lengths_Å": {"Si159–Cl162": 2.05}, "stiff_vibrations_per_cm": [1528, 2256, 3192, 3513, 3612], "bonded_neighbours_Å": {"N142": "H148 1.01, H146 1.01, Si89 1.72", "Si159": "H160 1.47, N134 1.67, Cl162 2.05, Cl161 2.07", "Cl162": "Si159 2.05"}, "bader_charges_e": {"N142": -1.68, "Si159": 2.88, "Cl162": -0.77}, "gap_eV": {"r²SCAN+rVV10": 4.03, "HSE06-D3(BJ)": 4.51}, "band_edges_from_the_vacuum_eV": {"r²SCAN+rVV10": {"highest_filled": -4.84, "lowest_empty": -0.8}, "HSE06-D3(BJ)": {"highest_filled": -5.45, "lowest_empty": -0.94}}, "dipole_e_Å": 0.26}, {"state": "the arriving gas", "is": "a molecule of N₂H₄", "lengths_Å": {"N163–H165": 1.02}, "stiff_vibrations_per_cm": [1328, 1666, 1680, 3418, 3430, 3524, 3530], "bonded_neighbours_Å": {"N163": "H166 1.01, H165 1.02, N164 1.43", "H165": "N163 1.02"}, "bader_charges_e": {"N163": -0.81, "H165": 0.4}, "homo_lumo_gap_eV": {"r²SCAN+rVV10": 5.76, "HSE06-D3(BJ)": 6.31}}, {"state": "the adsorbed complex", "is": "a minimum off the path, the lowest that was found with the gas whole, which may lie at another site", "energy_eV": -0.67, "lengths_Å": {"N163–H165": 1.03, "N163–Si159": 2.02, "H165–Si159": 2.54}, "bonded_neighbours_Å": {"Si159": "H160 1.49, N134 1.70, N163 2.02, Cl161 2.15, Cl162 2.16", "N163": "H165 1.03, H166 1.04, N164 1.45, Si159 2.02", "H165": "N163 1.03"}, "bader_charges_e": {"Si159": 2.9, "N163": -1.02, "H165": 0.46, "sum over the atoms from the gas": 0.01}, "gap_eV": {"r²SCAN+rVV10": 4.08, "HSE06-D3(BJ)": 4.62}, "dipole_e_Å": 0.06}, {"state": "the path's start", "is": "a minimum", "energy_eV": -0.39, "lengths_Å": {"Si159–N163": 2.04, "N163–H165": 1.04, "Si159–Cl162": 2.11, "H165–Cl162": 3.79, "H165–N142": 1.99}}, {"state": "saddle 1", "is": "a saddle", "energy_eV": -0.1, "lengths_Å": {"Si159–N163": 1.87, "N163–H165": 1.06, "Si159–Cl162": 2.73, "H165–Cl162": 3.81, "H165–N142": 1.87}, "angles_deg": {"H165–N163–Si159": 106, "Cl162–Si159–N163": 73}, "bonded_neighbours_Å": {"N142": "H146 1.01, H148 1.02, Si89 1.75", "Si159": "H160 1.48, N134 1.68, N163 1.87, Cl161 2.05", "Cl162": "none", "N163": "H166 1.03, H165 1.06, N164 1.45, Si159 1.87", "H165": "N163 1.06"}, "bader_charges_e": {"N142": -1.65, "Si159": 2.9, "Cl162": -0.78, "N163": -1.16, "H165": 0.53}, "gap_eV": {"r²SCAN+rVV10": 3.92, "HSE06-D3(BJ)": 4.44}, "dipole_e_Å": 0.04}, {"state": "intermediate 1", "is": "a minimum", "energy_eV": -0.45, "lengths_Å": {"Si159–N163": 1.82, "N163–H165": 1.06, "Si159–Cl162": 3.9, "H165–Cl162": 3.68, "H165–N142": 1.91}}, {"state": "saddle 2", "is": "a saddle", "energy_eV": -0.3, "lengths_Å": {"Si159–N163": 1.79, "N163–H165": 1.31, "Si159–Cl162": 3.46, "H165–Cl162": 3.94, "H165–N142": 1.31}, "angles_deg": {"H165–N163–Si159": 112, "Cl162–Si159–N163": 62}, "imaginary_wavenumber_per_cm": 869, "bonded_neighbours_Å": {"N142": "H146 1.02, H148 1.03, H165 1.31, Si89 1.79", "Si159": "H160 1.47, N134 1.69, N163 1.79, Cl161 2.05", "Cl162": "none", "N163": "H166 1.05, H165 1.31, N164 1.45, Si159 1.79", "H165": "N142 1.31, N163 1.31"}, "bader_charges_e": {"N142": -1.58, "Si159": 2.93, "N163": -1.21, "H165": 0.51}, "gap_eV": {"r²SCAN+rVV10": 4.12, "HSE06-D3(BJ)": 4.68}, "dipole_e_Å": 0.01}, {"state": "the path's end", "is": "a minimum", "energy_eV": -0.42, "lengths_Å": {"Si159–N163": 1.75, "N163–H165": 1.81, "Si159–Cl162": 3.44, "H165–Cl162": 4.31, "H165–N142": 1.07}, "bonded_neighbours_Å": {"N142": "H146 1.02, H148 1.03, H165 1.07, Si89 1.83", "Si159": "H160 1.47, N134 1.70, N163 1.75, Cl161 2.06", "Cl162": "none", "N163": "H166 1.03, N164 1.45, Si159 1.75", "H165": "N142 1.07"}, "bader_charges_e": {"N142": -1.57, "Si159": 2.94, "N163": -1.24, "H165": 0.53}, "gap_eV": {"r²SCAN+rVV10": 4.2, "HSE06-D3(BJ)": 4.78}, "dipole_e_Å": -0.15}, {"state": "the surface after the step", "is": "a minimum", "lengths_Å": {"Si159–N163": 1.71}, "bonded_neighbours_Å": {"N142": "H148 1.01, H146 1.01, Si89 1.72", "Si159": "H160 1.47, N134 1.69, N163 1.71, Cl161 2.09", "N163": "H166 1.02, N164 1.42, Si159 1.71"}, "bader_charges_e": {"N142": -1.68, "Si159": 2.94, "N163": -1.22}, "gap_eV": {"r²SCAN+rVV10": 3.81, "HSE06-D3(BJ)": 4.28}, "band_edges_from_the_vacuum_eV": {"r²SCAN+rVV10": {"highest_filled": -4.73, "lowest_empty": -0.92}, "HSE06-D3(BJ)": {"highest_filled": -5.34, "lowest_empty": -1.06}}, "dipole_e_Å": 0.35}, {"state": "the leaving gas", "is": "a molecule of HCl", "lengths_Å": {"H165–Cl162": 1.28}, "stiff_vibrations_per_cm": [2976], "bonded_neighbours_Å": {"Cl162": "H165 1.28", "H165": "Cl162 1.28"}, "bader_charges_e": {"Cl162": -0.3, "H165": 0.3}, "homo_lumo_gap_eV": {"r²SCAN+rVV10": 7.79, "HSE06-D3(BJ)": 8.3}}]}, "structures": {"about": "Positions in Å of the reacting groups and the atoms that hold them, with the vacuum along +z. The slab is periodic in its plane, so two bonded atoms may be printed a cell apart. The minima and saddles are r²SCAN+rVV10's.", "the path's start": "Si89 10.46 0.22 13.01; N134 8.64 -2.39 14.47; N142 11.01 0.87 14.52; H146 10.35 1.40 15.09; H148 11.91 1.33 14.50; Si159 8.68 -1.78 16.08; H160 8.82 -0.35 16.41; Cl161 6.49 -1.54 16.49; Cl162 8.85 -3.37 17.44; N163 10.71 -1.69 16.09; N164 11.26 -1.37 17.38; H165 10.91 -0.87 15.49; H166 11.15 -2.52 15.67; H167 12.27 -1.40 17.32; H168 10.95 -2.10 18.01", "saddle 1": "Si89 10.45 0.21 13.01; N134 8.53 -2.41 14.46; N142 11.02 0.86 14.54; H146 10.42 1.56 14.97; H148 11.96 1.24 14.46; Si159 8.80 -1.79 16.00; H160 8.44 -0.35 15.96; Cl161 7.67 -2.33 17.63; Cl162 9.97 -4.22 16.43; N163 10.62 -1.46 16.28; N164 10.91 -1.25 17.68; H165 10.85 -0.58 15.74; H166 11.12 -2.28 15.90; H167 11.92 -1.12 17.75; H168 10.69 -2.14 18.12", "saddle 2": "Si89 10.43 0.20 12.96; N134 8.49 -2.34 14.51; N142 11.02 0.87 14.51; H146 10.51 1.70 14.82; H148 12.00 1.15 14.42; Si159 8.74 -1.56 15.99; H160 7.98 -0.32 16.19; Cl161 8.25 -2.78 17.56; Cl162 11.19 -4.00 15.74; N163 10.45 -1.06 16.18; N164 10.69 -0.49 17.49; H165 10.76 -0.10 15.35; H166 11.02 -1.93 16.02; H167 11.64 -0.14 17.49; H168 10.67 -1.26 18.16", "the path's end": "Si89 10.40 0.19 12.92; N134 8.50 -2.32 14.52; N142 11.01 1.00 14.44; H146 10.49 1.84 14.66; H148 12.00 1.28 14.29; Si159 8.72 -1.57 16.02; H160 7.92 -0.35 16.20; Cl161 8.10 -2.84 17.51; Cl162 11.11 -4.01 15.60; N163 10.37 -1.07 16.31; N164 10.49 -0.44 17.61; H165 10.86 0.28 15.21; H166 10.99 -1.89 16.21; H167 11.41 -0.01 17.66; H168 10.47 -1.16 18.33"}, "run_times": ["search for the lowest product with the learned potential PET-MAD and D3(BJ), 2 runs (164 to 168 atoms): 613 to 814 s each on 16 vCPUs (AMD EPYC).", "first guesses at the step's saddles with the learned potential PET-MAD and D3(BJ), 2 runs (164 to 168 atoms): 938 to 1,005 s each on 16 vCPUs (AMD EPYC).", "relaxations with a learned potential, and not DFT, 3 runs (162 to 168 atoms): 28 to 42 s each on one shared H100.", "checks of the proposed structures with the learned potential PET-MAD and D3(BJ), 3 runs (164 to 168 atoms): 53 to 485 s each on 8 vCPUs (AMD EPYC).", "search for the step's paths with the learned potential PET-MAD and D3(BJ) (168 atoms): 16,377 s on 16 vCPUs (AMD EPYC).", "searches for saddles and their ends with a learned potential, and not DFT, 3 runs (168 atoms): 43 to 478 s each on one shared H100.", "single points of a molecule or a capped cluster in HSE06-D3(BJ), ωB97M-V, r²SCAN+rVV10, in a triple-zeta basis, in PySCF (6 atoms): 22 s on 8 vCPUs (AMD EPYC).", "CCSD(T) of a molecule or a capped cluster in a triple-zeta basis, with MP2 in a quadruple-zeta one, in PySCF (6 atoms): 12 s on 8 vCPUs (Intel Xeon)."]}